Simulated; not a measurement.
{"formula": "V9O17", "space_group": "P-1", "property": "surface energy and work function", "of": {"face": "(1 -1 1)", "terminations": ["O, with 2 O at 0.25 Å and 2 V at 0.43 Å beneath it as cut", "O, with 2 O at 0.27 Å and V at 0.39 Å beneath it as cut"]}, "method": {"name": "r²SCAN on a slab", "program": "dft", "known_error": "In our r²SCAN tests on four faces of Fe and Ni, work functions were 0.25 to 1.0 eV too low, and Fe's mean surface energy matched measurement; other magnets' are untested."}, "notes": ["Those differ slightly, which adds to the error of any difference between the runs, and can by itself fail a check.", "The slab was started in the crystal's magnetic order, and no other was tried at the face.", "The surface stress is rough: in our test on one face of a metal, it went from 0.8 to 1.9 N/m with the mesh and the thickness.", "The moments are sizes, for each element's outermost atoms, however deep those lie. Each is within a sphere whose radius is about 0.4 of its atom's shortest bond, so a change in that bond at the face changes the value by that alone.", "The cut isn't flat, but goes round some atoms.", "The cut breaks 16.4 V–O (1.82 to 2.03 Å) bonds per nm², for the two new faces together.", "The slab's two sides differ, so its energy and stress are their means, and any pair of numbers is in the order of the terminations.", "The slab's atoms weren't shaken in DFT, so any distortion that orders the orbitals at the face may have been missed. In our tests with a U on six faces whose ions have a choice of orbitals, shaking lowered two surface energies, by 12 and 23%.", "The slab is bare and stoichiometric. A learned potential (PET-OMat) chose its cut and starting positions, from which r²SCAN relaxed it, with its middle held. A reconstruction may have been missed, and no other thickness was tried.", "The remaining notes are on the crystal's structure and ground state.", "Without a U, r²SCAN can turn an insulating oxide or halide with moments into a metal.", "r²SCAN can give a metal moments that are too large, or that the real one lacks, and can choose the wrong order."], "caution": "Some of these results are doubtful; see the notes after them.", "structure": {"cell": {"a": 5.413, "b": 6.989, "c": 14.512, "alpha": 96.88, "beta": 90.86, "gamma": 108.97}, "sites": [["V", "1a", 0, 0, 0], ["V", "1c", 0, 0.5, 0], ["V", "2i", 0.1758, 0.4095, 0.7728], ["V", "2i", 0.1717, 0.9116, 0.7769], ["V", "2i", 0.2504, 0.8928, 0.337], ["V", "2i", 0.2514, 0.4033, 0.3396], ["V", "2i", 0.3055, 0.8082, 0.5446], ["V", "2i", 0.2992, 0.3068, 0.5407], ["V", "2i", 0.4027, 0.788, 0.1118], ["V", "2i", 0.4099, 0.2909, 0.1131], ["O", "2i", 0.0353, 0.8146, 0.4555], ["O", "2i", 0.0545, 0.6339, 0.1278], ["O", "2i", 0.0524, 0.116, 0.7293], ["O", "2i", 0.1125, 0.7661, 0.6387], ["O", "2i", 0.1233, 0.2921, 0.0379], ["O", "2i", 0.1326, 0.6032, 0.3069], ["O", "2i", 0.1919, 0.2563, 0.2222], ["O", "2i", 0.2252, 0.0377, 0.8956], ["O", "2i", 0.2959, 0.5399, 0.4795], ["O", "2i", 0.2835, 0.6909, 0.805], ["O", "2i", 0.2966, 0.0079, 0.0808], ["O", "2i", 0.3497, 0.1867, 0.4052], ["O", "2i", 0.3639, 0.6687, 0.9892], ["O", "2i", 0.3872, 0.4479, 0.66], ["O", "2i", 0.463, 0.1075, 0.571], ["O", "2i", 0.4635, 0.4124, 0.8451], ["O", "2i", 0.4762, 0.9408, 0.2469]], "relaxed_in": "r²SCAN", "starting_structure": "a calculated one from the Materials Project", "slab": {"atoms": 156, "thickness_A": 14.1, "surface_cell": {"a": 7.32, "b": 15.57, "gamma": 105.4}}}, "values": {"mean_surface_energy_J_per_m2": 1.14, "work_function_eV": [4.56, 5.08], "mean_tensile_surface_stress_averaged_over_directions_N_per_m": 0.5, "outer_atoms_move_out_from_slab_middle_A": [{"O": -0.05}, {"O": -0.01}], "moment_within_spheres_of_topmost_atoms_μB": [{"V": {"least": 0.83, "greatest": 1.3}}, {"V": 0.73}], "their_moment_within_spheres_in_the_crystal_μB": [{"V": 0.96}, {"V": 1.05}]}, "ground_state": {"method": "r²SCAN", "program": "dft", "energy_above_hull_meV_per_atom": 3, "magnetic_order": "ferromagnetic"}, "notes_on_the_results": {"notes": ["In r²SCAN+U (U = 1 eV on V) the crystal has a gap of 0.06 eV. Here it's relaxed and cut without the U, which our slabs keep only for closed shells, or for magnets with a clear gap. The slab's d or f electrons may still have settled in other orbitals than the crystal's, which isn't checked directly.", "Another cut of this face gives 1.18 J/m², as the mean of its two sides."]}, "run_times": {"this_property": ["The learned potential PET-OMat, first guess at the structure, which DFT may not use (52 atoms): 13 s on 4 vCPUs (AMD EPYC).", "The learned potential PET-OMat, screening and relaxations of candidate slabs, 5 runs: from 10 s (at most 96 atoms) to 14 min (at most 166 atoms, 11 faces) on 16 vCPUs (AMD EPYC), summing to 21 min.", "r²SCAN relaxation in a fixed cell (52 atoms, 42 k-points, spin-polarised, cell with vacuum, 9 steps): 3.4 min on 16 vCPUs (AMD EPYC).", "r²SCAN relaxation in a fixed cell, 2 runs (156 atoms, 15 k-points, spin-polarised, cell with vacuum): 25 min (17 steps) and 26 min (14 steps) on 32 vCPUs (AMD EPYC).", "r²SCAN single point, 4 runs (52 atoms, spin-polarised): from 4.0 min (80 k-points, cell with vacuum) to 9.2 min (440 k-points) on 16 vCPUs (AMD EPYC), summing to 30 min.", "r²SCAN single point, 4 runs (spin-polarised, cell with vacuum): from 8.6 min (104 atoms, 40 k-points) to 19 min (156 atoms, 32 k-points) on 32 vCPUs, summing to 50 min.", "r²SCAN relaxation in a fixed cell, 2 runs (104 atoms, 21 k-points, spin-polarised, cell with vacuum): 2.8 h (9 steps) and 4.6 h (11 steps) on 16 vCPUs (AMD EPYC).", "Together these used 187 vCPU-hours.", "These runs were for 5 cuts of its faces together."]}}